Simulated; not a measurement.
{"formula": "Cu2MgSe2", "space_group": "R-3m", "property": "orbital make-up of the electronic states", "method": {"name": "r²SCAN, with Löwdin's projections of the states", "program": "our DFT code", "known_error": "In our tests on 61 crystals, our DFT code and VASP agreed within 0.05 eV on a centre and 1 point on a share nine times in ten, but another choice of orbitals often changes a share by 10 to 60% of itself, and typically moves a centre by 0.1 eV, or by 0.3 for an early metal's d and 0.7 for a metal's p."}, "notes": ["Our DFT code projects the states on free atoms' orbitals, made orthogonal by Löwdin's method, and our own script averages over energy, so counts and shares are approximate.", "A shell's centre is the mean energy of the middle 80% of its filled states, over all its element's atoms, and its marks are the means around their 10% and 90% points. Its count includes its share of the bonds, so a formally empty shell has one too.", "Energies are from the valence-band top, and states are counted down to −12 eV, or −17 for Se 4p. A shell may have gaps between its marks, so its centre is a mean and needn't be a level. Weight in a distant band can pull a mark far out, and the centre too.", "The shares of the highest filled and the lowest empty state are means over any states that are degenerate with them. Those within 0.3 eV can differ, since a flatter band nearby can outweigh that state.", "These states are calculated without spin–orbit coupling, which would split Se 4p.", "The remaining notes are on the crystal's structure and ground state.", "r²SCAN puts Cu's and Ag's filled d levels too high, so such a compound's gap is typically 0.6 to 1.1 eV too narrow, and can close."], "caution": "Some of these results are doubtful; see the notes after them.", "values": {"filled_shells": {"Cu 3d": {"electrons_per_atom": 9.8, "centre_eV": -2.12, "lower_mark_eV": -3.7, "upper_mark_eV": -0.9}, "Se 4p": {"electrons_per_atom": 5.1, "centre_eV": -3.78, "lower_mark_eV": -5.9, "upper_mark_eV": -0.7}}, "shares_within_0.3_eV_of_the_valence_band_top_percent": {"Se 4p": 54, "Cu 3d": 43, "the rest": 3}, "shares_within_0.3_eV_of_the_conduction_band_bottom_percent": {"Se 4p": 11, "Cu 3d": 2, "the rest": 87}, "shares_of_the_highest_filled_state_percent": {"Se 4p": 56, "Cu 3d": 41, "the rest": 3}, "shares_of_the_lowest_empty_state_percent": {"Se 4p": 2, "the rest": 97}}, "structure": {"cell": {"a": 3.939, "c": 20.081}, "sites": [["Cu", "6c", 0, 0, 0.135], ["Mg", "3a", 0, 0, 0], ["Se", "6c", 0, 0, 0.2557]], "relaxed_in": "r²SCAN", "starting_structure": "a calculated one from the Alexandria database"}, "ground_state": {"method": "r²SCAN", "program": "our DFT code", "energy_above_hull_meV_per_atom": 71, "magnetic_order": "none"}, "notes_on_the_results": {"notes": ["The rest of the states lies in shells that aren't named, such as most elements' outer s, or in no orbital, as between the atoms. At the conduction-band bottom it is so large that the named shells are a poor description. Most metals' empty p shells aren't projected on, so their neighbours' counts and shares take in part of that weight."]}, "run_times": {"this_property": ["Our DFT code, r²SCAN single point with density of states (5 atoms, 9×9×9 k-mesh, 17×17×17 k-mesh for the density of states): 14 s on 16 vCPUs (Intel Xeon)."]}}